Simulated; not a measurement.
{"title": "H₂O breaking the Si–O back bond of (*O)₂Si(OH)₂, with a second H₂O as the proton's relay, on amorphous SiO₂ with 4.1 OH per nm² (after 1 H₂O), at site 3", "sort": "cleavage of a back bond", "process": "chemical etching, by neutral molecules or atoms in a vacuum, with no ions, light or solvent", "equation": "(*O)₂Si(OH)₂ + H₂O(g) + H₂O(g) → (*O)Si(OH)₃ + *OH + H₂O(g)", "notation": "A star marks an atom that is bound to the rest of the solid, a dot a dangling bond, and (g) one molecule or atom in the gas.", "surface": "amorphous SiO₂ with 4.1 OH per nm². The surface had already been through (*O)₃Si(OH) + H₂O(g) → (*O)₂Si(OH)₂ + *OH. Each earlier step gave the lowest such product that a search found, whatever its barrier. The values are those of this slab's site 3 alone, and a glass's other sites can differ widely, even with the same formula.", "molecules": ["H₂O, water"], "series": [{"series": "A molecule breaks one of a surface atom's bonds (the etchant: H₂O; the surface: amorphous SiO₂ with 4.1 OH per nm²; the site: 3; the bond: to *O (a back bond); the atom's end groups: (OH)₂; the atom's bonds to the solid: 2; the earlier steps: 1 × H₂O)", "what_changes": "the proton's relay", "here": "H₂O"}, {"series": "A molecule breaks one of a surface atom's bonds (the etchant: H₂O; the proton's relay: H₂O; the atom's end groups: (OH)₂; the atom's bonds to the solid: 2; the earlier steps: 1 × H₂O; the kind of bond: one to the solid)", "what_changes": "the surface and its site, and where an atom has unlike bonds the one that breaks", "here": "amorphous SiO₂ with 4.1 OH per nm²; site 3; (*O)₂Si(OH)₂; bond to *O (a back bond)"}, {"series": "A molecule breaks one of a surface atom's bonds (the etchant: H₂O; the proton's relay: H₂O; the surface: amorphous SiO₂ with 4.1 OH per nm²; the site: 3; the atom's end groups at first: (OH); the kind of bond: one to the solid; the earlier steps' gas: H₂O)", "what_changes": "the number of earlier steps on that atom", "here": "1, (*O)₂Si(OH)₂, bond to *O (a back bond)"}], "method": {"slab": "The slab was cut from a glass that the learned potential PET-MAD-S 1.6 quenched from the melt, and that r²SCAN+rVV10 relaxed to zero stress. Its lower part is held, and the cut bonds there are capped with H or OH. That potential chose which silanols to condense, and annealed the top, and r²SCAN+rVV10 then chose among several forms. For this record DFT relaxed all but the 34 held atoms of the slab's 104 (Si₂₉H₁₄O₆₁), in a periodic cell of 12.05 by 12.04 Å at 91° (1.45 nm²) that is 27.5 Å high. The cell's sides and the held atoms' places were set beforehand, with our DFT code, another plane-wave PAW code.", "dft": "Plane-wave PAW DFT in VASP 6.6.1, with a cutoff of 500 eV, the Γ point alone, Gaussian smearing of 0.01 eV and a dipole correction. Each gas is one molecule in a box, at the same cutoff. The PAW datasets are VASP's H_GW, O_GW_new and Si, whose projectors are applied in real space on slabs. Structures were converged on r²SCAN+rVV10's own forces, to 0.03 eV/Å unless a doubt says otherwise, by our optimiser, in which a learned potential only chooses the next point. Each energy is then a single point from a fresh start, with its total moment held at a whole number. Where a closed shell on a slab had orbitals that polarise easily, or a narrow gap, a start with opposed moments was tried too, and a triplet if that won, if the gap was narrow or, in r²SCAN+rVV10, if one atom had filled and empty levels close together. A molecule with a small gap was tried at other total moments. Other methods began from r²SCAN+rVV10's moments, and on a slab kept an open shell's total. The lowest state is given, and that search can miss a lower one. The values in HSE06-D3(BJ), rev-vdW-DF2 and RPBE are such single points on r²SCAN+rVV10's structures, and not those methods' own minima or saddles. RPBE has no dispersion term, so can put a state that dispersion binds, as it does a large adsorbed molecule, far too high. Short launches in RPBE start each run, seed its spins, and print the charges of r²SCAN+rVV10's orbitals, which they then hold still. Their energies and forces, of which VASP can warn, aren't used. HSE06's exact exchange is on VASP's coarser grid (PRECFOCK = Fast), which by an estimate puts about 1% of such cases off by 0.02 to 0.05 eV, or over 10% of a small value.", "search": "Paths were searched with the potential PET-MAD (PET-MAD-S 1.6, learned from r²SCAN without spin), with D3(BJ) added. From 2 choices of reacting atoms it relaxed 230 poses with the bonds half made, tried to climb from 27 of them to saddles, and drove the bonds from 16 other starts, and found 39 paths, repeats included. 6 of the lowest paths were then tried in DFT. The record gives one that runs downhill from the gas if there is one, and otherwise the lowest, preferring those without side reactions. Each saddle has a negative curvature in DFT, and was followed down on both sides. A lower path, or another reaction altogether, may exist. Any barrier between the gas and the path's start wasn't searched for in DFT. Beside those counts, a second search from 40 new starts, with another learned potential, offered DFT two further paths. Adsorbed forms were then sought again, by 236 relaxations on PET-MAD, this time also keeping those in which a proton passes to a base. DFT relaxed none of the new forms.", "clusters": "A value “on a cluster” is the slab's in HSE06-D3(BJ), plus the named method's less HSE06-D3(BJ)'s on H10O6Si2, which is cut from each structure around the reacting atoms, with H on its 4 cut bonds. A gas is its own cluster. Those runs are PySCF's, all-electron and scalar-relativistic (X2C), with density fitting and no counterpoise correction. The functionals are in x2c-TZVPPall with added diffuse functions, and the VV10 and rVV10 terms are evaluated on densities that were converged without them. CCSD(T) is on restricted Hartree–Fock orbitals in x2c-TZVPPall, with a frozen core, and without the empty natural orbitals that MP2 and HSE06 hardly fill. MP2 adds those orbitals and the step to x2c-QZVPPall with diffuse functions, without extrapolating. Whatever the cluster leaves out, such as most of a molecule's binding by dispersion, stays the hybrid's. As a test of the cut, the change from r²SCAN+rVV10 to HSE06-D3(BJ) in the barrier differs by 0.01 eV between cluster and slab, or 1% of that value. In six steps of deposition, ωB97M-V's values on a cluster lay a mean 0.07 eV (6%) from its values on the whole slab in our DFT code, mostly binding more, and 0.19 eV (25%) for one adsorption.", "zero_point_terms": "They are harmonic, from the vibrations of 14 atoms at and around the reacting bonds, with all the others held. DFT's are from central differences of 0.03 Å, which soften the turning of an X–H, so that a free H₂'s or HF's reads up to about 200i cm⁻¹. "}, "known_errors": ["Where 17 saddles from the same search were set against experiments, mostly for small molecules on silicon and metals, r²SCAN+rVV10's energy from the gas was off by 0.38 eV on average (70% of their mean size), and too low in 16. Against seven measured activation energies of eliminations from silanes, halodisilanes and germanes in the gas, r²SCAN+rVV10 with zero-point terms was off by 0.18 eV on average (8%), and missed our mark on the changes between like reactions (0.28 eV off, or about 100% of their mean size). On those molecules ωB97M-V (7%) and CCSD(T) (5%) met our marks. The highest step of one atom's removal didn't predict the measured activation energies of eight whole etches of Si and SiO₂, and missed our mark. Three of those, all by halogens or their atoms, had a stage for which no path to a stable product was found, and the other five were off by 0.8 eV on average (about 80%). These checks, and any counts of repeated searches, are from calculations in our DFT code, another code. The quickest 26 of 28 steps that were searched afresh in both codes had the same sort of outcome, though in one a search found only a part of the path. Their r²SCAN+rVV10 barriers and other energies differed by a mean 0.018 eV (under 2%), and by at most 0.05 eV but for two reaction energies (0.13 and 0.28 eV), whose searches probably found different products. The other 2 weren't compared.", "In a random 44 steps with a whole barrier, a harder search from another seed moved that by a mean 0.04 eV (3%), and lowered no highest saddle by over 0.05 eV, but in two it found only a barrier 0.3 or 0.5 eV (5 or 48%) higher. Of eight with a partial or stray path, it lowered one by 1.05 eV (75% of those barriers' mean). Of 11 with no barrier, it gave a saddle in one. ", "Energies are electronic ones, extrapolated to no smearing, with no zero-point, thermal or entropy terms and no spin–orbit coupling. They hold for this slab and coverage, and the slab's size wasn't varied for this case.", "A lower adsorbed form may still lie nearby. ", "A surface that earlier steps prepared may not be in its lowest form. "], "doubts": ["This is one patch of 1.5 nm² of one glass, whose sites differ from each other and from other patches'. It has strained small rings, and hollows about 5 Å deep.", "Some of these results are doubtful; see the notes after them."], "reacting_bonds": {"mechanism_searched": "The reacting Si atom gains OH, and the O atom from which it parts gains H. The proton goes by way of a second H₂O, which takes it and gives up one of its own.", "site_and_mechanism": "by a relay", "bonds_to_form": ["Si79–O105", "O108–H106", "O80–H109"], "bonds_to_break": ["O105–H106", "O108–H109", "Si79–O80"]}, "outcome": "One saddle was found on the path.", "values": [{"quantity": "barrier", "definition": "The energy of the saddle less that of the adsorbed complex. The path itself starts 0.98 eV above the latter, and no barrier between those two was calculated.", "eV": {"r²SCAN+rVV10": 1.17, "CCSD(T) on a cluster": 1.41, "HSE06-D3(BJ)": 1.34, "rev-vdW-DF2": 1.15, "RPBE": 1.67, "ωB97M-V on a cluster": 1.31}, "agreement": "The slab's 3 methods with dispersion span 0.19 eV, or 16% of r²SCAN+rVV10's value.", "zero_point_term_to_add_eV": {"r²SCAN+rVV10": 0.0}}, {"quantity": "saddle's energy from the gas", "definition": "The energy of the saddle less that of the reactants apart. It's negative where the saddle lies below the gas's level.", "eV": {"r²SCAN+rVV10": -0.25, "CCSD(T) on a cluster": 0.13, "HSE06-D3(BJ)": -0.01, "rev-vdW-DF2": -0.2, "RPBE": 0.78, "ωB97M-V on a cluster": 0.01}, "agreement": "The slab's 3 methods with dispersion agree on the sign, and span 0.24 eV, or 96% of r²SCAN+rVV10's value. RPBE, without dispersion, has the opposite sign to r²SCAN+rVV10. CCSD(T) on a cluster has the opposite sign to r²SCAN+rVV10.", "zero_point_term_to_add_eV": {"r²SCAN+rVV10": 0.22}}, {"quantity": "reverse barrier", "definition": "The energy of the saddle less that of the path's end.", "eV": {"r²SCAN+rVV10": 0.77, "CCSD(T) on a cluster": 0.98, "HSE06-D3(BJ)": 0.94, "rev-vdW-DF2": 0.73, "RPBE": 1.23, "ωB97M-V on a cluster": 0.91}, "agreement": "The slab's 3 methods with dispersion span 0.21 eV, or 27% of r²SCAN+rVV10's value.", "zero_point_term_to_add_eV": {"r²SCAN+rVV10": 0.02}}, {"quantity": "adsorption energy", "definition": "The energy of the adsorbed complex less that of the reactants apart. It's negative where the gas binds, before it reacts. Only places near the reacting sites were searched.", "eV": {"r²SCAN+rVV10": -1.42, "CCSD(T) on a cluster": -1.28, "HSE06-D3(BJ)": -1.35, "rev-vdW-DF2": -1.34, "RPBE": -0.89, "ωB97M-V on a cluster": -1.3}, "agreement": "The slab's 3 methods with dispersion agree on the sign, and span 0.08 eV, or 6% of r²SCAN+rVV10's value. RPBE, without dispersion, has the same sign as r²SCAN+rVV10.", "zero_point_term_to_add_eV": {"r²SCAN+rVV10": 0.22}}, {"quantity": "reaction energy", "definition": "The energy of the products apart less that of the reactants apart. It's negative where the step releases energy. The surface after was relaxed from this path's end, and may not be in its lowest form.", "eV": {"r²SCAN+rVV10": -0.44, "CCSD(T) on a cluster": -0.35, "HSE06-D3(BJ)": -0.41, "rev-vdW-DF2": -0.39, "RPBE": -0.21, "ωB97M-V on a cluster": -0.38}, "agreement": "The slab's 3 methods with dispersion agree on the sign, and span 0.05 eV, or 11% of r²SCAN+rVV10's value. RPBE, without dispersion, has the same sign as r²SCAN+rVV10.", "zero_point_term_to_add_eV": {"r²SCAN+rVV10": 0.09}}, {"quantity": "reaction energy to the lowest product found", "definition": "The same equation's energy, to the lowest product found, which another step's search on this surface had reached, and DFT relaxed again here. No path to that product was calculated. This case's series take this value. In it Si79 is bonded to O100, O102, O70 and O105; O80 is bonded to H109 and Si75; O105 is bonded to H107 and Si79; H109 is bonded to O80.", "eV": {"r²SCAN+rVV10": -0.64, "HSE06-D3(BJ)": -0.56, "rev-vdW-DF2": -0.53, "RPBE": -0.26}, "agreement": "The slab's 3 methods with dispersion agree on the sign, and span 0.11 eV, or 17% of r²SCAN+rVV10's value. RPBE, without dispersion, has the same sign as r²SCAN+rVV10."}, {"quantity": "reaction energy before anything leaves", "definition": "The energy of the path's end less that of the reactants apart.", "eV": {"r²SCAN+rVV10": -1.03, "CCSD(T) on a cluster": -0.84, "HSE06-D3(BJ)": -0.94, "rev-vdW-DF2": -0.93, "RPBE": -0.45, "ωB97M-V on a cluster": -0.9}, "agreement": "The slab's 3 methods with dispersion agree on the sign, and span 0.10 eV, or 10% of r²SCAN+rVV10's value. RPBE, without dispersion, has the same sign as r²SCAN+rVV10.", "zero_point_term_to_add_eV": {"r²SCAN+rVV10": 0.2}}, {"quantity": "desorption energy of what leaves", "definition": "The energy of the products apart less that of the path's end. It includes the surface's relaxation afterwards, and no barrier to it was searched for. In r²SCAN+rVV10 its surface after the step lies 0.20 eV above the lowest product found, so a better way to the gas may need up to that much less.", "eV": {"r²SCAN+rVV10": 0.58, "CCSD(T) on a cluster": 0.5, "HSE06-D3(BJ)": 0.54, "rev-vdW-DF2": 0.54, "RPBE": 0.25, "ωB97M-V on a cluster": 0.51}, "agreement": "The slab's 3 methods with dispersion agree on the sign, and span 0.04 eV, or 7% of r²SCAN+rVV10's value. RPBE, without dispersion, has the same sign as r²SCAN+rVV10.", "zero_point_term_to_add_eV": {"r²SCAN+rVV10": -0.1}}], "rate_constants": {"about": "log₁₀ of rates in s⁻¹ over one saddle at one site, by harmonic transition-state theory. Each takes its method's energies, and r²SCAN+rVV10's quantum vibrations of the atoms that the zero-point terms cover, with those under 50 cm⁻¹ raised to that. The spread is that of the methods with dispersion. It isn't the whole error, since tunnelling, other paths, anharmonic motion and the other atoms' entropy are left out. None is given where a barrier is too low for the theory, or from a molecule that the method binds by under 3kT. They haven't been checked against measurements, and aren't rates of growth or etching.", "tables": [{"of": "From the adsorbed complex over the saddle. The molecule can desorb instead, so this doesn't rank gases by how readily they react.", "rates": [{"celsius": 25, "log10_per_second": {"r²SCAN+rVV10": -8.3, "CCSD(T) on a cluster": -12.4, "HSE06-D3(BJ)": -11.3, "rev-vdW-DF2": -7.9, "RPBE": -16.8, "ωB97M-V on a cluster": -10.8}, "spread_in_decades": 4.5}, {"celsius": 250, "log10_per_second": {"r²SCAN+rVV10": -0.2, "CCSD(T) on a cluster": -2.5, "HSE06-D3(BJ)": -1.9, "rev-vdW-DF2": 0.0, "RPBE": -5.0, "ωB97M-V on a cluster": -1.6}, "spread_in_decades": 2.5}, {"celsius": 600, "log10_per_second": {"r²SCAN+rVV10": 4.0, "CCSD(T) on a cluster": 2.6, "HSE06-D3(BJ)": 3.0, "rev-vdW-DF2": 4.2, "RPBE": 1.1, "ωB97M-V on a cluster": 3.2}, "spread_in_decades": 1.6}]}, {"of": "Backwards from the path's end over the saddle. The molecule can desorb instead, so this doesn't rank gases by how readily they react.", "rates": [{"celsius": 25, "log10_per_second": {"r²SCAN+rVV10": -2.2, "CCSD(T) on a cluster": -5.6, "HSE06-D3(BJ)": -5.0, "rev-vdW-DF2": -1.5, "RPBE": -10.0, "ωB97M-V on a cluster": -4.5}, "spread_in_decades": 4.1}, {"celsius": 250, "log10_per_second": {"r²SCAN+rVV10": 3.2, "CCSD(T) on a cluster": 1.2, "HSE06-D3(BJ)": 1.6, "rev-vdW-DF2": 3.6, "RPBE": -1.3, "ωB97M-V on a cluster": 1.8}, "spread_in_decades": 2.4}, {"celsius": 600, "log10_per_second": {"r²SCAN+rVV10": 5.9, "CCSD(T) on a cluster": 4.7, "HSE06-D3(BJ)": 5.0, "rev-vdW-DF2": 6.2, "RPBE": null, "ωB97M-V on a cluster": 5.1}, "spread_in_decades": 1.5}]}]}, "states": {"about": "All of these are r²SCAN+rVV10's, unless a key names another method. An atom's number is its place in the cell, and a bonded neighbour is any atom within about 1.3 times the sum of the covalent radii, which at a saddle can be a mere contact. Energies count from the surface before the step, with any arriving gas far away. An imaginary wavenumber is from DFT's curvature along a direction that the optimiser's model gave, so its size is roughly a lower limit. Stiff vibrations are the harmonic ones above 1300 cm⁻¹, of the atoms around the reacting bonds alone. A slab's gap and edges are those of the whole thin slab at its k-points, surface states and underside included, so they aren't the material's own. Where a molecule has no bound empty level, its LUMO is a state of its box. The dipole is the whole cell's, and is positive where its positive end is on top. Bader's charges are from VASP's smooth valence density, in basins that critic2 found, and in tests lay up to 0.23 e from those of our DFT code (about 6% of Si's, and 10% of H's). ", "in_order": [{"state": "the surface before the step", "is": "a minimum", "lengths_Å": {"Si79–O80": 1.63}, "stiff_vibrations_per_cm": [3732, 3772], "bonded_neighbours_Å": {"Si79": "O102 1.62, O100 1.63, O80 1.63, O70 1.64", "O80": "Si75 1.61, Si79 1.63"}, "bader_charges_e": {"Si79": 3.23, "O80": -1.61}, "gap_eV": {"r²SCAN+rVV10": 5.99, "HSE06-D3(BJ)": 7.13}, "band_edges_from_the_vacuum_eV": {"r²SCAN+rVV10": {"highest_filled": -7.89, "lowest_empty": -1.9}, "HSE06-D3(BJ)": {"highest_filled": -8.86, "lowest_empty": -1.73}}, "dipole_e_Å": -0.52, "angles_deg": {"Si79–O80–Si75": 133}}, {"state": "the first arriving gas", "is": "a molecule of H₂O", "lengths_Å": {"O105–H106": 0.96}, "stiff_vibrations_per_cm": [1629, 3778, 3882], "bonded_neighbours_Å": {"O105": "H106 0.96, H107 0.96", "H106": "O105 0.96"}, "bader_charges_e": {"O105": -1.25, "H106": 0.62}, "homo_lumo_gap_eV": {"r²SCAN+rVV10": 7.19, "HSE06-D3(BJ)": 7.95}}, {"state": "the second arriving gas", "is": "a molecule of H₂O", "lengths_Å": {"O108–H109": 0.96}, "stiff_vibrations_per_cm": [1629, 3778, 3882], "bonded_neighbours_Å": {"O108": "H109 0.96, H110 0.96", "H109": "O108 0.96"}, "bader_charges_e": {"O108": -1.25, "H109": 0.62}, "homo_lumo_gap_eV": {"r²SCAN+rVV10": 7.19, "HSE06-D3(BJ)": 7.95}}, {"state": "the adsorbed complex", "is": "a minimum off the path, the lowest that was found with the gas whole, which may lie at another site", "energy_eV": -1.42, "lengths_Å": {"O108–H106": 3.99, "O105–H106": 0.98, "O108–H109": 0.97, "O108–H101": 1.62, "O105–H93": 1.62}, "stiff_vibrations_per_cm": [1637, 1672, 2988, 3434, 3606, 3668, 3806, 3831], "bonded_neighbours_Å": {"H93": "O92 1.00", "H101": "O100 1.01", "O105": "H107 0.96, H106 0.98", "H106": "O105 0.98", "O108": "H109 0.97, H110 0.97", "H109": "O108 0.97"}, "bader_charges_e": {"H93": 0.7, "H101": 0.71, "O105": -1.31, "H106": 0.69, "O108": -1.3, "H109": 0.66, "sum over the atoms from the gas": 0.04}, "gap_eV": {"r²SCAN+rVV10": 5.91, "HSE06-D3(BJ)": 7.1}, "dipole_e_Å": -0.73}, {"state": "the path's start", "is": "a minimum", "energy_eV": -0.45, "lengths_Å": {"Si79–O105": 1.79, "O108–H106": 1.35, "O80–H109": 2.65, "O105–H106": 1.1, "O108–H109": 0.97, "Si79–O80": 1.73}}, {"state": "the saddle", "is": "a saddle", "energy_eV": -0.25, "lengths_Å": {"Si79–O105": 1.7, "O108–H106": 1.02, "O80–H109": 1.45, "O105–H106": 1.6, "O108–H109": 1.08, "Si79–O80": 1.88}, "angles_deg": {"H106–O105–Si79": 111, "O80–Si79–O105": 85, "O105–H106–O108": 142, "H109–O108–H106": 93, "O108–H109–O80": 159, "Si79–O80–H109": 100}, "bonded_neighbours_Å": {"Si79": "O100 1.66, O70 1.69, O105 1.70, O102 1.75, O80 1.88", "O80": "Si75 1.62, Si79 1.88", "O105": "H107 0.96, Si79 1.70", "H106": "O108 1.02", "O108": "H110 1.00, H106 1.02, H109 1.08", "H109": "O108 1.08"}, "bader_charges_e": {"Si79": 3.24, "O80": -1.56, "O105": -1.44, "H106": 0.68, "O108": -1.28, "H109": 0.68}, "gap_eV": {"r²SCAN+rVV10": 5.62, "HSE06-D3(BJ)": 6.76}, "dipole_e_Å": -0.51}, {"state": "the path's end", "is": "a minimum", "energy_eV": -1.03, "lengths_Å": {"Si79–O105": 1.63, "O108–H106": 0.97, "O80–H109": 1.0, "O105–H106": 1.89, "O108–H109": 1.65, "Si79–O80": 3.64}, "stiff_vibrations_per_cm": [1677, 3116, 3621, 3631, 3700, 3762, 3839], "bonded_neighbours_Å": {"Si79": "O100 1.61, O105 1.63, O70 1.64, O102 1.65", "O80": "H109 1.00, Si75 1.59", "O105": "H107 0.96, Si79 1.63", "H106": "O108 0.97", "O108": "H110 0.97, H106 0.97", "H109": "O80 1.00"}, "bader_charges_e": {"Si79": 3.22, "O80": -1.53, "O105": -1.46, "H106": 0.66, "O108": -1.28, "H109": 0.71}, "gap_eV": {"r²SCAN+rVV10": 5.82, "HSE06-D3(BJ)": 7.01}, "dipole_e_Å": -0.59}, {"state": "the surface after the step", "is": "a minimum", "lengths_Å": {"Si79–O105": 1.63, "O80–H109": 0.97, "Si79–O80": 3.53}, "stiff_vibrations_per_cm": [3569, 3617, 3806, 3843], "bonded_neighbours_Å": {"Si79": "O100 1.61, O70 1.63, O105 1.63, O102 1.65", "O80": "H109 0.97, Si75 1.60", "O105": "H107 0.96, Si79 1.63", "H109": "O80 0.97"}, "bader_charges_e": {"Si79": 3.22, "O80": -1.5, "O105": -1.46, "H109": 0.7}, "gap_eV": {"r²SCAN+rVV10": 6.12, "HSE06-D3(BJ)": 7.25}, "band_edges_from_the_vacuum_eV": {"r²SCAN+rVV10": {"highest_filled": -7.85, "lowest_empty": -1.73}, "HSE06-D3(BJ)": {"highest_filled": -8.81, "lowest_empty": -1.56}}, "dipole_e_Å": -0.37}, {"state": "the leaving gas", "is": "a molecule of H₂O", "lengths_Å": {"O108–H106": 0.96}, "stiff_vibrations_per_cm": [1628, 3778, 3881], "bonded_neighbours_Å": {"H106": "O108 0.96", "O108": "H110 0.96, H106 0.96"}, "bader_charges_e": {"H106": 0.6, "O108": -1.22}, "homo_lumo_gap_eV": {"r²SCAN+rVV10": 7.2, "HSE06-D3(BJ)": 7.95}}]}, "structures": {"about": "Positions in Å of the reacting groups and the atoms that hold them, with the vacuum along +z. The minima and saddles are r²SCAN+rVV10's. The slab is periodic in its plane, so two bonded atoms may be printed a cell apart.", "the path's start": "O70 9.78 7.39 14.78; Si75 12.81 8.46 14.54; Si79 10.22 8.19 16.19; O80 11.91 8.30 15.84; O100 10.13 9.85 16.31; O102 8.65 7.95 16.97; O105 10.74 6.97 17.40; H106 11.38 6.20 16.96; H107 9.99 6.61 17.89; O108 12.06 5.26 16.25; H109 12.66 5.77 15.67; H110 11.40 4.88 15.62", "the saddle": "O70 9.76 7.47 14.79; Si75 12.83 8.47 14.53; Si79 10.13 8.28 16.23; O80 11.96 8.08 15.83; O100 10.38 9.92 16.27; O102 8.46 8.34 16.76; O105 10.46 7.26 17.55; H106 11.30 5.98 17.09; H107 9.68 7.20 18.11; O108 11.92 5.65 16.35; H109 12.11 6.65 15.99; H110 11.31 5.22 15.68", "the path's end": "O70 9.08 7.44 15.08; Si75 12.93 8.44 14.62; Si79 8.71 8.26 16.45; O80 12.33 8.25 16.08; O100 9.19 9.80 16.42; O102 7.09 8.08 16.68; O105 9.45 7.48 17.67; H106 10.80 6.20 17.35; H107 9.52 7.95 18.50; O108 11.57 5.84 16.88; H109 12.11 7.32 16.36; H110 11.18 5.30 16.18"}, "notes_on_the_results": {"doubts": ["The path's start lies 0.98 eV above the adsorbed complex. No path up to it was converged, so a higher saddle may lie there."]}, "run_times": ["search for the lowest product with the learned potential PET-MAD and D3(BJ), 2 runs (104 to 107 atoms): 557 to 716 s each on 16 vCPUs (AMD EPYC).", "relaxations with the learned potential PET-MAD and D3(BJ) (104 atoms): 634 s on 8 vCPUs (AMD EPYC).", "search for the step's paths with the learned potential PET-MAD and D3(BJ) (110 atoms): 6,203 s on 16 vCPUs (AMD EPYC).", "starts for a second search with the learned potential PET-MAD and D3(BJ) (110 atoms): 636 s on 8 vCPUs (AMD EPYC).", "searches for saddles and their ends with a learned potential, and not DFT (110 atoms): 139 s on one shared H100.", "single points on a second search's paths with the learned potential PET-MAD and D3(BJ) (110 atoms): 217 s on 4 vCPUs (AMD EPYC).", "search for adsorbed complexes with the learned potential PET-MAD and D3(BJ), 2 runs (110 atoms): 700 to 782 s each on 16 vCPUs (Intel Xeon).", "single points of a molecule or a capped cluster in HSE06-D3(BJ), ωB97M-V, r²SCAN+rVV10, in a triple-zeta basis, in PySCF, 7 runs (3 to 18 atoms): 9 to 138 s each on 8 vCPUs (AMD EPYC, Intel Xeon).", "CCSD(T) of a molecule or a capped cluster in a triple-zeta basis, with MP2 in a quadruple-zeta one, in PySCF, 3 runs (3 to 12 atoms): 6 to 124 s each on 8 vCPUs (AMD EPYC, Intel Xeon).", "CCSD(T) of a molecule or a capped cluster in a triple-zeta basis, with MP2 in a quadruple-zeta one, in PySCF, 4 runs (15 to 18 atoms): 187 to 547 s each on 16 vCPUs (AMD EPYC, Intel Xeon)."]}